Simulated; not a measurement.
{"defect": "interstitial H", "place": "1.4 Å into the amorphous La₂O₃ from interface 2, amorphous La₂O₃ over amorphous HfO₂", "stack": "amorphous La₂O₃ on amorphous HfO₂", "series": ["interstitial H in a stack of amorphous La₂O₃ on amorphous HfO₂, by its depth at interface 2, amorphous La₂O₃ over amorphous HfO₂"], "model": "The clean cell has 210 atoms and is 11.0 × 11.0 Å in the plane. It repeats 13 Å of amorphous La₂O₃ and 12 Å of amorphous HfO₂, with no vacuum. The periodic stack has 13 Å of amorphous La₂O₃ and 12 Å of amorphous HfO₂, with two abrupt interfaces and no hydrogen. Both glasses were melted and quenched together, with walls to keep their cations from mixing, on the learned potential NEP89, and then annealed on the learned potential PET-MAD, while a restraint kept the layers from polarising along the normal. This one was chosen from 8 that r²SCAN relaxed, by their energies, gaps, built-in fields and odd coordinations. r²SCAN aged it by keeping whichever of 280 local disturbances lowered it, and relaxed its atoms and its period at a fixed area. It is one model of many possible local structures.", "method": "Plane-wave PAW DFT in our DFT code, with waves that fade out about a cutoff of 510 eV and end at 561, the one k-point (¼, ¼, ¼) and 0.01 eV of Gaussian smearing. The meta-GGA r²SCAN and the screened hybrid HSE06 each relaxed all the atoms, at a fixed lattice. The learned potential PET-MAD, which knows no charge, relaxed 68 starts near this site and proposed 22 forms. Rough neutral single points, and then the relaxed states' orbitals, suggested which charges could be stable with the Fermi level between about -0.7 and 5.0 eV on HSE06's scale below. No charge past ±4 was tried, nor past ±2 in a cell that differs from the clean one only by an O atom or an added H. r²SCAN relaxed the likeliest forms, and some that were built by rule, with the charge +1, 0 or −1. In each charge that it held, it also relaxed any new form among the lowest two that another learned potential found from those forms and 32 or more distortions. That search had two rounds, whose starts and forms are counted together, repeats included. The second had more and other distortions, and handed up to twice as many forms to r²SCAN. HSE06 relaxed the lowest of them and further starts, with the charge +1, 0 or −1. Each charge's lowest state was then solved again, in every functional, with a free spin and a search for lower electronic states. A charge counts only if it stays at the defect. Its periodic images are removed by this study's own solution of Komsa and Pasquarello's model, with a Gaussian charge and a fitted dipole between layers of calculated permittivity, lined up at the far atoms. As a check, HSE06 relaxed each state again in a cell of twice the area, without that search. A layer's band edges are calculated apart, in the same functional on a k-mesh, and lined up by the potential at its inner atoms. They are the bulk material's, and lack a thin layer's confinement, though a monolayer's are those of the lone sheet. A crystal's have r²SCAN's shift from spin–orbit coupling, which nothing else has, and a glass's lie in the tails of its bands. No energy has vibrations or temperature.", "known_errors": "Against 10 measured levels of dangling bonds at Si and SiC under SiO₂, HSE06 was 0.58 eV off on average (28% of the gap). That failed our check, as it did no better between like cases than predicting no change. On Si its +1/0 levels were on average 0.31 eV too low (28%), and its 0/−1 levels 0.13 eV too high (12%). On SiC those of a C adatom over a second-layer C, which may not be the measured centre, were 2.01 eV too high (62%). Against 46 measured levels of main-group defects in bulk crystals, placed in the middle of such stacks' channels, HSE06 gave a value for 43, and was 0.13 eV off on average (7% of the gap). That missed our marks, but beat predicting no change between like cases. Against 24 measured levels of transition metals placed likewise, HSE06 was 0.18 eV off on average (13% of the gap). That passed our check. Against 9 measured levels in insulators, which are less surely assigned, HSE06 gave a value for 7, and was 0.54 eV off on average (8% of the insulator's calculated gap), mostly too low. That missed our marks, but beat predicting no change between like cases. Against 36 measured valence offsets at insulators, HSE06 was 0.73 eV off on average (36% of their size), mostly too low. That missed our marks, but beat predicting no change between like cases. HSE06's isotropic hyperfine couplings were a median of 22% from 9 measured ones. That missed our marks, but beat predicting no change between like cases. A 4×4 k-mesh moved r²SCAN's formation energies of seven defects by up to 0.03 eV (about 1%) in a stack on Si that is 12 Å wide, and a Si vacancy's by 0.18 eV (about 5%) in one of 11 Å. The search for forms had one round unless the method says two, and it can miss a lower one, above all in a glass. After one round, a harder search put some charge over 0.1 eV lower in r²SCAN in 18 of 70 random defects, by 0.55 eV on average (19% of those formation energies) and up to 1.3. After two, a third round did so in 8 of 50 others, by 0.47 eV on average (23% of those formation energies) and up to 1.0. A state with fewer than two unpaired electrons had our DFT code's light search for lower electronic states, and its standard one lowered none of 180 such states. In 139 defects, VASP's r²SCAN levels on the same structures differed by 0.02 eV on average (0.8% of the first layer's HSE06 gap).", "notes": ["In charge 0 the atoms ended in different forms in HSE06 and r²SCAN, so part of their difference is one of structure.", "In HSE06's charge 0 the H is no atom or hydride, but still a proton on an anion, and each electron beyond charge +1 lies on the stack's own atoms beside it.", "In charge −1 it lies 0.4 Å into the amorphous HfO₂ from interface 2, amorphous La₂O₃ over amorphous HfO₂."], "conventions": "Edges, levels and orbitals count from each functional's own valence edge of amorphous La₂O₃, where that layer comes nearest to the defect. A formation energy has the Fermi level there, and exchanges atoms with H₂ molecules. Atoms keep their numbers in the clean stack. The near atoms' places count from the defect's centre, with z across the layers. Each is at its periodic image nearest that, so a bond may cross the cell's edge. An IAO charge is an atom's charge in our DFT code's intrinsic atomic orbitals. A distortion includes any shift of whole layers against each other, which so small a cell can exaggerate.", "band_edges_eV": {"HSE06": {"amorphous La₂O₃": {"valence": 0.0, "conduction": 4.72}, "amorphous HfO₂": {"valence": -0.73, "conduction": 4.82}}, "HISS": {"amorphous La₂O₃": {"valence": 0.0, "conduction": 5.35}, "amorphous HfO₂": {"valence": -0.88, "conduction": 5.47}}, "TASK": {"amorphous La₂O₃": {"valence": 0.0, "conduction": 4.85}, "amorphous HfO₂": {"valence": -0.74, "conduction": 4.58}}, "r²SCAN": {"amorphous La₂O₃": {"valence": 0.0, "conduction": 3.73}, "amorphous HfO₂": {"valence": -0.64, "conduction": 3.81}}}, "lowest held charges as the Fermi level rises through the gap of amorphous La₂O₃": {"HSE06": ["+1", "−1"], "HISS": ["+1", "−1"], "TASK": ["+1", "−1"], "r²SCAN": ["+1", "−1"]}, "charge_transition_levels": [{"charges": "+1/0", "eV": {"HSE06": 4.44, "HISS": 4.95, "r²SCAN": 4.11}, "against amorphous La₂O₃": {"in the gap": ["HSE06", "HISS"], "over the conduction edge": ["r²SCAN"]}, "in_HSE06": {"both_charges_can_be_the_lowest": false, "mass_weighted_distortion_angstrom_root_u": 9.0, "note": "The two charges differ in their bonds, so the distortion and any relaxation energy include that rebonding, which may have a barrier.", "from the edges of amorphous La₂O₃, eV": {"over_valence": 4.44, "under_conduction": 0.28}, "from the edges of amorphous HfO₂, eV": {"over_valence": 5.18, "under_conduction": 0.38}, "at the fixed atoms of charge 0": {"vertical_level_eV": 3.34, "relaxation_energy_eV": 1.1}, "eV in a cell of twice the area": 4.51}}, {"charges": "+1/−1", "eV": {"HSE06": 3.22, "HISS": 3.72, "TASK": 2.95, "r²SCAN": 2.51}, "against amorphous La₂O₃": {"in the gap": ["HSE06", "HISS", "TASK", "r²SCAN"]}, "in_HSE06": {"both_charges_can_be_the_lowest": true, "mass_weighted_distortion_angstrom_root_u": 16.9, "note": "The two charges differ in their bonds, so the distortion and any relaxation energy include that rebonding, which may have a barrier.", "from the edges of amorphous La₂O₃, eV": {"over_valence": 3.22, "under_conduction": 1.51}, "from the edges of amorphous HfO₂, eV": {"over_valence": 3.95, "under_conduction": 1.6}, "eV in a cell of twice the area": 3.24}}, {"charges": "0/−1", "eV": {"HSE06": 1.99, "HISS": 2.49, "r²SCAN": 0.9}, "against amorphous La₂O₃": {"in the gap": ["HSE06", "HISS", "r²SCAN"]}, "in_HSE06": {"both_charges_can_be_the_lowest": false, "mass_weighted_distortion_angstrom_root_u": 15.6, "that without the shift of the whole amorphous La₂O₃ against the rest": 13.9, "note": "The two charges differ in their bonds, so the distortion and any relaxation energy include that rebonding, which may have a barrier.", "from the edges of amorphous La₂O₃, eV": {"over_valence": 1.99, "under_conduction": 2.73}, "from the edges of amorphous HfO₂, eV": {"over_valence": 2.73, "under_conduction": 2.83}, "at the fixed atoms of charge −1": {"vertical_level_eV": -0.09, "relaxation_energy_eV": 2.08}, "eV in a cell of twice the area": 1.97}}], "U = E(q+1) + E(q−1) − 2E(q), in eV, by q": {"0": {"HSE06": -2.45, "HISS": -2.45, "r²SCAN": -3.22}}, "charges_tried_and_not_held": {"TASK": {"0": "the charge or a change of bonds went elsewhere in the stack"}}, "agreement_of_the_functionals": {"formation_energies_of_one_sign": "3 of 3"}, "run_times": ["r²SCAN relaxation in our DFT code (210 atoms): 86 s on 16 vCPUs (AMD EPYC).", "search of the defect's forms with the learned potential PET-MAD, 2 runs (211 atoms): 247 to 286 s each on 16 vCPUs (Intel Xeon).", "r²SCAN single point with a search for lower states in our DFT code (210 atoms): 409 s on 16 vCPUs (AMD EPYC).", "r²SCAN rough single points on the proposed forms in our DFT code, 4 runs (211 atoms): 200 to 306 s each on 16 vCPUs (AMD EPYC 9755, Intel Xeon 6975P-C).", "r²SCAN relaxation in our DFT code, 23 runs (210 to 211 atoms): 14 to 37 s each on one H100.", "relaxations with a learned potential, and not DFT, 6 runs (211 atoms): 10 to 20 s each on one shared H100.", "r²SCAN single point with a search for lower states in our DFT code, 3 runs (211 atoms): 16 to 17 s each on one H100.", "HSE06 relaxation in our DFT code, 2 runs (210 to 420 atoms): 26 to 34 s each on one H200.", "HSE06 single point with a search for lower states in our DFT code (210 atoms): 53 s on one H200.", "HSE06 relaxation in our DFT code, 6 runs (211 to 421 atoms): 23 to 209 s each on one H100.", "HSE06 single point with a search for lower states in our DFT code, 5 runs (211 atoms): 55 to 141 s each on one H100.", "HISS single point with a search for lower states in our DFT code, 3 runs (211 atoms): 72 to 73 s each on one H100.", "HISS single point with a search for lower states in our DFT code (210 atoms): 81 s on one H200.", "TASK single point with a search for lower states in our DFT code, 3 runs (211 atoms): 18 to 19 s each on one H100.", "TASK single point with a search for lower states in our DFT code (210 atoms): 364 s on 16 vCPUs (AMD EPYC)."]}